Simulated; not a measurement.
{"formula": "SrNiF5", "space_group": "P2_12_12_1", "property": "Bader charges", "method": {"name": "r²SCAN+U (U = 2.4 eV on Ni), with Bader's analysis of the density", "program": "our DFT code", "known_error": "In our tests on over 100 crystals, our DFT code's and VASP's mean charges of an element differed by 0.01 e in the median, and by about 0.3 e at most, in perchlorates, where our DFT code's match a calculation with all the electrons."}, "notes": ["Sites are numbered by element in the order of the structure's list, and are given only where an element's atoms differ by 0.05 e or more.", "A Bader charge is not an oxidation state: in a salt it's usually smaller, and in an alloy it also counts how the atoms share the space.", "Our own script averages the atoms' charges, and gives any maximum of the density on a bond between two like atoms of a non-metal or metalloid to those atoms.", "The remaining notes are on the crystal's structure and ground state.", "In our tests on five chlorides and bromides, the gap in r²SCAN with a U was up to 1.5 eV too narrow. We have tested no fluoride, whose gap may be several eV too narrow.", "r²SCAN+U can choose the wrong magnetic order, or give one to a crystal that really has none."], "values": {"mean_charges_e": {"Sr": 1.77, "Ni": 1.73, "F": -0.7}, "charges_of_unlike_sites_e": {"F1": -0.66, "F2": -0.69, "F3": -0.69, "F4": -0.77, "F5": -0.69}, "mean_basin_volumes_Å3": {"Sr": 16.5, "Ni": 7.0, "F": 12.8}}, "structure": {"cell": {"a": 4.819, "b": 5.472, "c": 13.24}, "sites": [["Sr", "4a", 0.2572, 0.1391, 0.339], ["Ni", "4a", 0.1686, 0.8749, 0.5859], ["F", "4a", 0.0111, 0.1222, 0.5188], ["F", "4a", 0.1106, 0.3782, 0.8222], ["F", "4a", 0.0533, 0.1231, 0.9917], ["F", "4a", 0.1483, 0.8978, 0.1774], ["F", "4a", 0.1891, 0.3774, 0.1564]], "relaxed_in": "r²SCAN+U (U = 2.4 eV on Ni)", "starting_structure": "a guess, made by putting other elements into another crystal's structure, and relaxing or resizing it with learned potentials"}, "ground_state": {"method": "r²SCAN+U", "program": "our DFT code", "energy_above_hull_meV_per_atom": 0, "magnetic_order": "ferromagnetic"}, "run_times": {"this_property": ["Our DFT code, r²SCAN+U single point with Bader charges (28 atoms, 128 k-points, spin-polarised): 2.4 min on 16 vCPUs (Intel Xeon)."]}}